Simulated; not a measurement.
{"formula": "Fe2NbAl", "space_group": "P4/mmm", "property": "plasma frequency and Fermi velocity", "method": {"name": "r²SCAN", "program": "The DFT code and BoltzTraP2 26.3.1", "known_error": "In our tests on 28 metals, its plasma frequencies missed the measured ones by 13% in the median and were mostly too high, most of all in the magnets Fe and FeSn, at 1.7 and 2.6 times the measured."}, "notes": ["BoltzTraP2 interpolated the bands from 1152 irreducible k-points. The sums over the Fermi surface are at 300 K, without spin–orbit coupling. The plasma frequency is Drude's, unscreened. All electrons are taken to have one mean free path λ, which isn't calculated. Correlations that make electrons heavier are left out.", "These are the figures of the magnetic order that is given, and can change much with that order.", "The remaining notes are on the crystal's structure and ground state.", "r²SCAN puts the magnetic metals Cr, Fe and Co too low in energy beside many of their compounds, so one that has been made can seem unstable, most of all where that element is among its competing phases.", "r²SCAN can give a metal moments that are too large, or that the real one lacks, and can choose the wrong order."], "caution": "The crystal's structure or ground state is in some doubt; see the notes after the results.", "structure": {"cell": {"a": 4.227, "c": 3.038}, "sites": [["Fe", "2e", 0, 0.5, 0.5], ["Nb", "1a", 0, 0, 0], ["Al", "1c", 0.5, 0.5, 0]], "relaxed_in": "r²SCAN", "starting_structure": "a calculated one from the Open Quantum Materials Database"}, "values": {"plasma_frequency_eV": 2.84, "rms_fermi_velocity_1e5_m_per_s": 3.35, "resistivity_times_mean_free_path_1e-16_ohm_m2": 23.1, "lowest_plasma_frequency_eV": 2.7, "highest_plasma_frequency_eV": 3.1, "resistivity_times_mean_free_path_along_best_axis_1e-16_ohm_m2": 20.5, "resistivity_times_mean_free_path_along_worst_axis_1e-16_ohm_m2": 24.6}, "ground_state": {"method": "r²SCAN", "program": "dft", "energy_above_hull_meV_per_atom": 71, "magnetic_order": "antiferromagnetic"}, "notes_on_the_results": {"notes": ["The plasma frequency is 2.70 eV in the ab plane and 3.10 along c, with a root mean square of 2.84. On their own k-mesh, these sums have 0.37 states per eV and atom at the Fermi level.", "The resistivity times λ is 24.6 × 10⁻¹⁶ Ω m² in the ab plane and 20.5 along c, with a harmonic mean of 23.1.", "The remaining notes are on the crystal's structure and ground state.", "Another structure of this formula, one from the Materials Project in space group Fm-3m, lies 54 meV per atom below the crystal."]}, "run_times": {"this_property": ["r²SCAN single point with band energies, 8 runs (8 atoms, 810 k-points, spin-polarised): from 9 s (bands at 180 k-points) to 29 s (bands at 320 k-points) on 16 vCPUs (Intel Xeon), summing to 2.6 min.", "BoltzTraP2, band interpolation and Boltzmann transport, 4 runs (8 atoms, 12 bands): from 4 s (75 irreducible k-points) to 13 s (1,152 irreducible k-points) on 4 vCPUs (AMD EPYC), summing to 27 s.", "Together these used 44 vCPU-minutes."]}}